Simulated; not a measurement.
{"formula": "Bi3O3(AsO4)", "space_group": "R3m", "property": "Seebeck coefficient against doping and temperature", "of": {"carriers": "electrons"}, "method": {"name": "Boltzmann equation at a constant relaxation time, on HSE06's bands with spin–orbit coupling, as our own script fitted them to its levels and r²SCAN's", "program": "The DFT code and BoltzTraP2 26.3.1", "known_error": "In our only tests with gaps over 1 eV in r²SCAN, on three oxides and TiCoSb, whose gaps reach 2.2 eV, it fell short of all 14 measured coefficients, typically by a third."}, "notes": ["BoltzTraP2 interpolated the bands from 330 k-points that symmetry leaves distinct, and misses further points near the edges by about 1 meV.", "Each mass is that of one parabolic band with as many electrons and the same conductivity or Seebeck coefficient.", "The values without an axis are for grains of all orientations side by side.", "While one sign of carrier conducts, the coefficient depends on how the relaxation time changes with energy, and not on its length. The second set of values has scattering in proportion to the density of states, which in doped crystals missed measurements by more, nearly always falling short, and sometimes had the wrong sign.", "The highest power factor is sought among the dopings of 10¹⁷ to 10²¹ per cm³ that give the coefficient the carriers' own sign, and leave the Fermi level within 0.5 eV of the gap.", "Doping only moves the Fermi level in the static crystal's bands, which is crude at 10²¹ per cm³. Phonon drag and polarons are left out, and whether the crystal can be so doped or so heated isn't calculated.", "The remaining notes are on the crystal's structure and ground state.", "With spin–orbit coupling a gap in r²SCAN is usually too narrow, so it needn't be nearer the real one than the gap without."], "values": {"net_doping_per_cm3": [1e+18, 1e+19, 1e+20, 1e+21], "seebeck_coefficient_microvolt_per_K": {"300 K": [-611, -414, -224, -66], "600 K": [-693, -495, -298, -110], "900 K": [-730, -532, -334, -139]}, "seebeck_coefficient_with_scattering_by_density_of_states_microvolt_per_K": {"300 K": [-542, -346, -164, -55], "600 K": [-646, -448, -254, -86], "900 K": [-694, -496, -299, -113]}, "seebeck_coefficient_by_axis_microvolt_per_K": {"a": {"300 K": [-596, -399, -209, -62], "600 K": [-684, -486, -291, -115], "900 K": [-731, -533, -336, -148]}, "c": {"300 K": [-625, -427, -238, -69], "600 K": [-700, -501, -304, -108], "900 K": [-729, -531, -332, -132]}}, "conductivity_over_relaxation_time_1e18_per_ohm_m_s": {"300 K": [0.029, 0.29, 2.8, 23], "600 K": [0.024, 0.24, 2.4, 20], "900 K": [0.021, 0.21, 2.0, 18]}, "conductivity_over_relaxation_time_by_axis_1e18_per_ohm_m_s": {"a": {"300 K": [0.021, 0.21, 2.0, 13], "600 K": [0.016, 0.16, 1.5, 12], "900 K": [0.013, 0.13, 1.3, 11]}, "c": {"300 K": [0.045, 0.45, 4.5, 43], "600 K": [0.041, 0.41, 4.1, 37], "900 K": [0.036, 0.36, 3.5, 31]}}, "fermi_level_above_the_conduction_band_bottom_eV": {"300 K": [-0.12, -0.06, 0.01, 0.13], "600 K": [-0.3, -0.18, -0.05, 0.11], "900 K": [-0.49, -0.31, -0.13, 0.08]}, "conductivity_mass_in_electron_masses": {"300 K": [0.98, 0.98, 1.0, 1.2], "600 K": [1.2, 1.2, 1.2, 1.4], "900 K": [1.4, 1.4, 1.4, 1.6]}, "seebeck_mass_in_electron_masses": {"300 K": [2.5, 2.5, 2.5, 2.3], "600 K": [2.3, 2.3, 2.3, 2.0], "900 K": [2.1, 2.1, 2.1, 1.8]}, "highest_power_factor_over_relaxation_time_1e10_W_per_m_K2_s": {"300 K": 17, "600 K": 30, "900 K": 37}, "doping_at_that_power_factor_per_cm3": {"300 K": 3e+20, "600 K": 4e+20, "900 K": 6e+20}, "seebeck_coefficient_at_that_power_factor_microvolt_per_K": {"300 K": -146, "600 K": -174, "900 K": -184}, "gap_of_these_bands_eV": 3.06}, "structure": {"cell": {"a": 7.977, "c": 9.29}, "sites": [["Bi", "9b", 0.1563, 0.8437, 0], ["As", "3a", 0, 0, 0.6456], ["O", "3a", 0, 0, 0.8309], ["O", "9b", 0.2083, 0.7917, 0.7457], ["O", "9b", 0.2177, 0.7823, 0.2473]], "relaxed_in": "r²SCAN", "starting_structure": "a calculated one, made by putting other elements into a structure from the Materials Project or the Crystallography Open Database and relaxing it with the learned potential PET-OMat"}, "ground_state": {"method": "r²SCAN", "program": "dft", "energy_above_hull_meV_per_atom": 57, "magnetic_order": "none"}, "notes_on_the_results": {"notes": ["The bands are r²SCAN's, corrected by a fit to HSE06's own levels at 37 k-points. Near the edges the fit misses a point that is left out of it by about 4 meV, on average.", "The bands have a gap of 3.06 eV, against a gap of 2.39 eV in r²SCAN with spin–orbit coupling.", "Within 0.3 eV of their bottom, the conduction bands have minima at a point near k = (0, 0.36, 0.39) (6 valleys, in one spin–orbit branch) and at a point near k = (0, 0, 0.5) (2 valleys, in one spin–orbit branch, 0.20 eV higher). Here k is in the reciprocal axes of the conventional cell. Valleys with a barrier of under 15 meV between them count as one. Where the coupling parts the spins, a valley that is named for a point may lie beside it.", "The remaining notes are on the crystal's structure and ground state.", "Without spin–orbit coupling, a wide gap in r²SCAN of an oxide of Bi is typically within about 10% of the measured edge of absorption."]}, "run_times": {"this_property": ["r²SCAN+SOC single point with band energies, 6 runs (11 atoms, 54 k-points): from 12 s (bands at 11 k-points) to 37 s (bands at 91 k-points) on 16 vCPUs, summing to 2.5 min.", "r²SCAN+SOC single point with band energies (11 atoms, 54 k-points, bands at 6 k-points): 28 s on 4 vCPUs (Intel Xeon).", "Gaussian-process model of a hybrid's correction to the bands, 3 runs: 2 s each on 4 vCPUs (AMD EPYC), summing to 6 s.", "HSE06+SOC single point with band energies, 2 runs (11 atoms, 3×3×3 k-mesh, light settings): 2.7 min (bands at 13 k-points) and 5.2 min (bands at 18 k-points) on 16 vCPUs (Intel Xeon).", "BoltzTraP2, band interpolation and Boltzmann transport (11 atoms, 12 bands, 330 irreducible k-points): 5 s on 4 vCPUs (AMD EPYC).", "BoltzTraP2, band interpolation and search for valleys (11 atoms, 12 bands, 330 irreducible k-points): 2 s on 4 vCPUs (AMD EPYC).", "Together these used 2.8 vCPU-hours."]}}